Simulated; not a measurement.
{"material": "amorphous SiO₂/largely crystalline HfO₂ with an oxide layer of 75% Y and 25% Ta", "family": "dipole layers between amorphous silica and largely crystalline hafnia", "design": {"dopant": "Y", "codopant": "Ta", "share": 25}, "added_cations_1e14_per_cm2": {"Ta": 1.81, "Y": 5.44}, "method": "Learned potentials made this structure. NEP89 quenched the two films, and PET-MAD relaxed them, and then, with every mass set to 25 u, melted the middle of the stack at 5000 K, held it at 3200 K for 4.5 ps, cooled it to 1400 K in 9 ps and then to 100 K, and relaxed it. r²SCAN at 500 eV (PAW, Γ point, dipole correction) then relaxed it for up to 12 steps, towards 0.12 eV/Å. Atoms tagged 0 stayed where the potentials put them, and those tagged 2 moved as one body. The undoped stacks' and crystalline oxides' values were calculated beforehand in the DFT code, with the same PAW files. A threshold shift is the vacuum step of a blank, which is the same stack with a layer of HfO₂, less this stack's.", "check_against_measurements": "This method missed its check: for six elements, differences between mean shifts were 0.32 V off, where 0.25 was allowed and predicting no change gives 0.44. That supports a large change's direction, and not its size. The other quantities are unchecked. Measured with Y alone, in other stacks: −0.14 V for 0.1 nm of its oxide, and −0.22 V for 0.7 nm (Zheng et al., IEEE Transactions on Electron Devices, 2022).", "limits": "There is no silicon channel, gate metal or fixed charge, and the layer was put at the interface by hand. The potentials have no explicit long-range electrostatics. PET-MAD's energies favour large dipoles more than r²SCAN's do, so it probably exaggerates differences between layers. The slab's free faces can set its gap. The melt's height is fixed by an assumed volume for each oxide, which the added thickness mostly repeats.", "note": "This is one small glass. Its step scatters from glass to glass by 0.6 to 1.2 V, depending on the layer, so only the mean of many is a prediction. A state's shares are as the DFT code divides it among the atoms, and another division would give other shares.", "zero_of_the_shifts": "The blank only adds HfO₂ to HfO₂, which should shift nothing, yet its vacuum step lies 0.26 ± 0.05 V from that of the stack with no layer, for an unknown cause. So the zero of these shifts is unsure by about that much, and those from the blank were mostly more negative than the measured ones. This layer's mean shift is negative from the blank and positive from the stack with no layer, so the calculation doesn't show which way it moves a threshold.", "threshold_shift_of_all_cells_V": {"mean": -0.205, "standard_error": 0.072, "cells": 128, "mean_from_the_stack_with_no_layer": 0.06}, "r2SCAN": {"vacuum_step_hafnia_less_silica_eV": -1.861, "slab_gap_eV": 3.866, "highest_filled_state_shares": {"O": 0.96, "Si": 0.0, "Hf": 0.04, "Y": 0.0, "Ta": 0.0}, "lowest_empty_state_shares": {"O": 0.37, "Si": 0.0, "Hf": 0.09, "Y": 0.02, "Ta": 0.51}, "threshold_shift_V": 0.341, "largest_force_left_eV_per_angstrom": 0.109, "dopants": {"Ta": {"effective_coordination_number": 5.01, "oxygen_bond_angstrom": 1.944, "share_of_its_oxygens_on_Si": 0.0, "share_of_its_oxygens_on_Hf": 0.67}, "Y": {"effective_coordination_number": 4.69, "oxygen_bond_angstrom": 2.237, "share_of_its_oxygens_on_Si": 0.36, "share_of_its_oxygens_on_Hf": 0.68}}, "Si_O_Si_bridges": 43, "oxygens_on_one_Si": 11, "O_O_bonds": 0}, "structure_from_the_learned_potentials": {"cell_angstrom": [10.5, 10.5, 30.0], "elements": "O Si O Si O O O Si O O Si Si O O Si Si O Si O Si O O O O O O Si O O Si Si O Si O O O O O O O O O Si O Si Si Si Si O O O O O O O O Si Si O O O O Si Si O O Si O O O O Si O O Hf O Hf O O O O O O O Hf Hf O Hf O O O O O O O O O O O Hf O Hf O O O Hf Hf O Hf O Hf O O O O Hf O O O O O Hf Hf Hf O Hf O Hf O O O O O Hf Hf O Hf Hf Hf O Hf O Hf O Y Y O Ta O O O O O O Y Y Ta Y O Y O O O O O O", "tags": "1001101011100111000101100011100111001000000110010111100010001011001111101211211111111112221221112222222121112221222121212221111122212112222111221111111111111111111111", "positions_angstrom": [[1.835, 5.56, 17.804], [8.084, 5.656, 6.843], [2.458, 1.23, 8.04], [0.707, 1.057, 12.327], [3.94, 5.743, 10.052], [4.621, 7.228, 5.748], [2.529, 3.273, 10.056], [8.967, 0.831, 7.428], [6.453, 6.786, 12.67], [5.609, 8.105, 10.582], [3.378, 4.429, 10.864], [7.81, 8.662, 7.045], [7.625, 8.585, 8.678], [9.326, 4.529, 10.543], [2.357, 6.668, 12.323], [6.583, 9.171, 9.814], [8.011, 5.58, 8.472], [2.859, 3.557, 6.01], [8.404, 7.239, 6.516], [4.849, 3.32, 17.773], [5.014, 1.647, 7.486], [8.512, 8.379, 12.943], [5.277, 1.293, 12.382], [6.356, 9.006, 6.413], [0.539, 3.223, 8.208], [4.599, 8.04, 8.212], [5.774, 2.568, 11.486], [8.284, 6.886, 10.754], [5.443, 9.208, 13.001], [5.016, 5.669, 6.162], [3.93, 6.607, 8.638], [7.282, 9.97, 11.059], [1.226, 7.396, 9.458], [2.443, 5.05, 12.056], [9.648, 1.973, 6.479], [4.716, 5.544, 7.74], [1.095, 0.582, 10.823], [10.43, 6.488, 9.196], [6.643, 5.344, 6.078], [5.637, 10.237, 9.002], [2.336, 6.854, 8.396], [2.965, 3.714, 7.622], [6.07, 1.26, 8.633], [1.509, 7.105, 13.607], [5.317, 7.834, 12.161], [10.417, 3.417, 6.689], [4.815, 8.59, 6.682], [8.568, 9.832, 12.171], [9.85, 0.458, 8.722], [9.598, 9.506, 10.923], [2.066, 3.073, 15.979], [1.88, 0.856, 13.423], [1.696, 7.305, 10.996], [3.967, 4.629, 5.416], [7.546, 1.38, 7.986], [0.984, 8.976, 9.288], [5.962, 0.182, 13.364], [3.644, 0.997, 6.898], [3.87, 9.921, 6.467], [9.304, 4.615, 6.459], [4.616, 3.688, 11.598], [1.226, 3.705, 5.707], [9.023, 5.858, 9.716], [8.037, 6.948, 12.346], [8.76, 9.914, 6.64], [3.258, 1.998, 5.651], [0.117, 10.163, 9.888], [3.865, 7.26, 12.476], [5.948, 2.208, 9.923], [7.169, 3.076, 12.104], [10.445, 2.441, 12.183], [2.073, 2.758, 8.574], [10.176, 4.291, 16.79], [3.188, 9.096, 22.763], [6.332, 0.464, 16.826], [4.958, 4.711, 16.964], [1.436, 7.982, 23.048], [8.171, 7.767, 20.949], [10.159, 3.795, 19.325], [9.331, 3.505, 14.327], [8.433, 6.383, 16.493], [7.56, 1.822, 16.281], [5.442, 0.112, 20.55], [10.118, 10.29, 16.174], [4.046, 9.459, 19.675], [6.578, 1.84, 20.292], [1.23, 8.042, 20.816], [10.187, 0.069, 24.151], [8.435, 4.167, 24.577], [4.934, 4.166, 24.584], [8.548, 8.811, 18.578], [8.438, 1.361, 24.526], [1.438, 9.421, 24.575], [6.828, 6.526, 18.683], [3.326, 3.388, 18.597], [10.029, 6.539, 19.377], [10.186, 9.097, 22.762], [8.435, 9.419, 24.577], [4.936, 6.609, 24.527], [3.188, 5.316, 24.153], [10.183, 1.319, 22.566], [3.188, 0.066, 24.154], [1.433, 6.61, 24.52], [8.498, 10.263, 20.773], [1.432, 1.362, 24.523], [9.87, 8.821, 20.143], [10.089, 5.153, 20.806], [8.453, 2.461, 20.898], [6.686, 0.067, 24.153], [3.189, 3.847, 22.762], [8.435, 2.731, 23.051], [8.118, 5.024, 20.493], [6.682, 3.848, 22.764], [3.188, 1.32, 22.571], [4.937, 9.418, 24.58], [10.313, 1.854, 20.24], [6.681, 6.57, 22.571], [7.058, 0.655, 18.736], [6.684, 9.098, 22.761], [0.323, 0.03, 19.668], [10.186, 6.569, 22.567], [8.435, 7.982, 23.051], [6.685, 5.316, 24.155], [1.165, 10.413, 17.676], [4.874, 2.837, 20.982], [8.876, 8.42, 16.649], [5.418, 9.117, 18.26], [6.994, 9.29, 19.914], [1.439, 4.168, 24.577], [3.188, 6.57, 22.569], [4.94, 1.36, 24.529], [5.392, 7.993, 20.769], [8.438, 6.608, 24.521], [8.979, 3.763, 12.339], [6.467, 6.154, 20.596], [10.187, 3.845, 22.762], [4.936, 7.98, 23.052], [1.438, 2.731, 23.05], [10.187, 5.316, 24.15], [0.707, 1.904, 18.129], [3.3, 4.046, 20.506], [0.674, 8.442, 18.182], [4.935, 2.73, 23.054], [6.685, 1.322, 22.569], [0.986, 9.176, 14.425], [9.944, 5.652, 15.026], [10.027, 0.036, 13.066], [1.269, 3.649, 17.505], [1.47, 2.766, 20.953], [6.205, 3.241, 18.735], [5.347, 0.513, 14.833], [10.314, 7.757, 15.427], [2.877, 0.074, 18.675], [3.254, 7.666, 18.926], [3.296, 1.392, 15.115], [4.888, 6.631, 17.898], [1.524, 6.926, 19.126], [9.043, 1.408, 14.933], [4.66, 5.434, 19.974], [8.334, 4.904, 18.11], [7.346, 9.427, 16.015], [4.717, 1.929, 16.926], [8.854, 5.756, 13.07], [7.628, 0.317, 13.321], [2.296, 10.201, 15.953], [1.682, 5.417, 20.466]]}, "structure_after_r2SCAN": {"cell_angstrom": [10.5, 10.5, 30.0], "elements": "O Si O Si O O O Si O O Si Si O O Si Si O Si O Si O O O O O O Si O O Si Si O Si O O O O O O O O O Si O Si Si Si Si O O O O O O O O Si Si O O O O Si Si O O Si O O O O Si O O Hf O Hf O O O O O O O Hf Hf O Hf O O O O O O O O O O O Hf O Hf O O O Hf Hf O Hf O Hf O O O O Hf O O O O O Hf Hf Hf O Hf O Hf O O O O O Hf Hf O Hf Hf Hf O Hf O Hf O Y Y O Ta O O O O O O Y Y Ta Y O Y O O O O O O", "tags": "1001101011100111000101100011100111001000000110010111100010001011001111101211211111111112221221112222222121112221222121212221111122212112222111221111111111111111111111", "positions_angstrom": [[1.168, 5.104, 17.793], [8.084, 5.656, 6.843], [2.458, 1.23, 8.04], [0.637, 1.054, 12.336], [3.929, 5.726, 10.038], [4.621, 7.228, 5.748], [2.544, 3.252, 10.054], [8.967, 0.831, 7.428], [6.523, 6.833, 12.71], [5.635, 8.037, 10.552], [3.382, 4.416, 10.861], [7.81, 8.662, 7.045], [7.625, 8.585, 8.678], [9.314, 4.491, 10.503], [2.381, 6.64, 12.307], [6.567, 9.152, 9.801], [8.011, 5.58, 8.472], [2.859, 3.557, 6.01], [8.404, 7.239, 6.516], [4.276, 2.963, 17.852], [5.014, 1.647, 7.486], [8.636, 8.357, 12.955], [5.244, 1.277, 12.332], [6.356, 9.006, 6.413], [0.539, 3.223, 8.208], [4.599, 8.04, 8.212], [5.764, 2.552, 11.465], [8.322, 6.864, 10.774], [5.298, 9.176, 12.917], [5.016, 5.669, 6.162], [3.93, 6.607, 8.638], [7.245, 9.939, 11.071], [1.23, 7.395, 9.457], [2.417, 5.02, 12.04], [9.648, 1.973, 6.479], [4.716, 5.544, 7.74], [1.015, 0.594, 10.829], [10.43, 6.488, 9.196], [6.643, 5.344, 6.078], [5.637, 10.237, 9.002], [2.336, 6.854, 8.396], [2.965, 3.714, 7.622], [6.07, 1.26, 8.633], [1.576, 7.147, 13.586], [5.328, 7.775, 12.13], [10.417, 3.417, 6.689], [4.815, 8.59, 6.682], [8.513, 9.828, 12.168], [9.85, 0.458, 8.722], [9.561, 9.485, 10.919], [1.46, 2.543, 16.091], [1.743, 0.645, 13.431], [1.718, 7.299, 10.989], [3.967, 4.629, 5.416], [7.546, 1.38, 7.986], [0.984, 8.976, 9.288], [5.8, 0.135, 13.341], [3.644, 0.997, 6.898], [3.87, 9.921, 6.467], [9.304, 4.615, 6.459], [4.647, 3.711, 11.59], [1.226, 3.705, 5.707], [9.032, 5.843, 9.707], [8.105, 6.922, 12.365], [8.76, 9.914, 6.64], [3.258, 1.998, 5.651], [0.085, 10.14, 9.888], [3.933, 7.089, 12.443], [5.924, 2.216, 9.9], [7.199, 2.995, 12.037], [10.598, 2.544, 12.242], [2.073, 2.758, 8.574], [9.562, 3.75, 16.836], [2.581, 8.649, 22.795], [6.017, 0.311, 16.751], [4.349, 4.339, 17.031], [0.828, 7.535, 23.08], [7.609, 7.47, 20.975], [9.531, 3.311, 19.34], [9.05, 3.322, 14.285], [8.051, 6.101, 16.587], [7.268, 1.661, 16.323], [4.926, -0.337, 20.542], [9.696, 9.964, 16.197], [3.518, 8.995, 19.705], [5.987, 1.426, 20.32], [0.668, 7.555, 20.839], [9.579, -0.378, 24.183], [7.828, 3.72, 24.609], [4.327, 3.719, 24.617], [8.048, 8.404, 18.564], [7.83, 0.914, 24.558], [0.831, 8.974, 24.607], [6.223, 6.097, 18.722], [2.736, 2.954, 18.632], [9.473, 6.067, 19.417], [9.578, 8.65, 22.794], [7.827, 8.972, 24.609], [4.328, 6.162, 24.56], [2.58, 4.869, 24.185], [9.576, 0.872, 22.598], [2.581, -0.381, 24.186], [0.826, 6.164, 24.552], [8.055, 9.994, 20.622], [0.825, 0.915, 24.556], [9.35, 8.395, 20.154], [9.544, 4.608, 20.85], [7.831, 2.088, 20.958], [6.079, -0.38, 24.185], [2.581, 3.4, 22.794], [7.827, 2.284, 23.083], [7.569, 4.685, 20.569], [6.075, 3.401, 22.796], [2.58, 0.873, 22.603], [4.329, 8.97, 24.612], [9.64, 1.284, 20.29], [6.073, 6.123, 22.603], [6.497, 0.294, 18.714], [6.076, 8.651, 22.793], [-0.045, -0.458, 19.787], [9.578, 6.122, 22.599], [7.827, 7.535, 23.083], [6.077, 4.869, 24.187], [0.724, 9.988, 17.723], [4.265, 2.366, 21.023], [8.512, 8.155, 16.635], [4.909, 8.587, 18.345], [6.473, 8.877, 19.847], [0.831, 3.722, 24.609], [2.58, 6.123, 22.602], [4.332, 0.913, 24.562], [4.815, 7.548, 20.811], [7.83, 6.161, 24.553], [8.99, 3.706, 12.283], [5.829, 5.711, 20.619], [9.58, 3.398, 22.794], [4.329, 7.533, 23.084], [0.83, 2.284, 23.082], [9.58, 4.87, 24.182], [0.087, 1.405, 18.205], [2.699, 3.577, 20.558], [0.118, 8.024, 18.179], [4.328, 2.282, 23.086], [6.077, 0.875, 22.602], [0.574, 8.9, 14.368], [9.526, 5.308, 15.216], [9.83, 0.162, 13.021], [0.652, 3.162, 17.6], [0.78, 2.348, 20.995], [5.601, 2.876, 18.838], [5.076, 0.415, 14.78], [9.96, 7.425, 15.391], [2.451, -0.322, 18.661], [2.676, 7.222, 18.902], [2.915, 1.03, 15.22], [4.342, 6.324, 17.808], [0.95, 6.464, 19.141], [8.828, 1.304, 15.013], [4.042, 4.967, 20.087], [7.839, 4.603, 18.197], [6.945, 9.169, 16.069], [4.273, 1.586, 16.975], [8.866, 5.676, 13.076], [7.464, 0.19, 13.404], [1.858, 9.826, 15.976], [1.113, 4.956, 20.458]]}, "run_times": ["melt and quench of 2 cells with the learned potential PET-MAD, 64 runs (166 atoms): 3,038 to 5,411 s each on 4 vCPUs (AMD EPYC).", "r²SCAN relaxation, 128 runs (166 atoms): 117 to 782 s each on 16 vCPUs (AMD EPYC, Intel Xeon).", "HSE06 single point, 4 runs (166 atoms): 373 to 841 s each on 16 vCPUs (AMD EPYC, Intel Xeon)."]}